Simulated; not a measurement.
{"formula": "YMgPd", "space_group": "P-62m", "property": "surface energy and work function", "of": {"face": "(0 0 0 1)", "terminations": ["Y3Pd, with Mg3Pd2 at 2.03 Å beneath it as cut", "Mg3Pd2, with Y3Pd at 2.03 Å beneath it as cut"]}, "method": {"name": "r²SCAN on a slab", "program": "dft", "known_error": "In our r²SCAN tests, work functions were 0.2 eV too low on average and up to 0.7 (37 faces of 16 crystals), and five elements' mean surface energies within 21% of measurement; compounds' are untested."}, "notes": ["The surface stress is rough: in our test on one face of a metal, it went from 0.8 to 1.9 N/m with the mesh and the thickness.", "The cut breaks 18.7 Y–Mg (3.27 to 3.36 Å), 12.5 Y–Pd (3.03 Å) and 6.2 Mg–Pd (2.72 Å) bonds per nm², for the two new faces together.", "The slab's two sides differ, so its energy and stress are their means, and any pair of numbers is in the order of the terminations.", "The slab is bare and stoichiometric. A learned potential (PET-OMat) chose its cut and starting positions, from which r²SCAN relaxed it, with its middle held. A reconstruction may have been missed, and no other thickness was tried."], "values": {"mean_surface_energy_J_per_m2": 1.13, "work_function_eV": [3.16, 3.49], "mean_tensile_surface_stress_averaged_over_directions_N_per_m": 0.7, "outer_atoms_move_out_from_slab_middle_A": [{"Y": -0.17, "Pd": -0.06}, {"Mg": 0.06, "Pd": -0.29}]}, "structure": {"cell": {"a": 7.453, "c": 4.052}, "sites": [["Y", "3f", 0.4125, 0, 0], ["Mg", "3g", 0.7565, 0, 0.5], ["Pd", "1a", 0, 0, 0], ["Pd", "2d", "1/3", "2/3", 0.5]], "relaxed_in": "r²SCAN", "starting_structure": "a calculated one from the Materials Project", "slab": {"atoms": 27, "thickness_A": 12.2, "surface_cell": {"a": 7.45, "b": 7.45, "gamma": 120.0}}}, "ground_state": {"method": "r²SCAN", "program": "dft", "energy_above_hull_meV_per_atom": 0, "magnetic_order": "none"}, "run_times": {"this_property": ["The learned potential PET-OMat, first guess at the structure, which DFT may not use (9 atoms): 13 s on 4 vCPUs (AMD EPYC).", "The learned potential PET-OMat, screening and relaxations of candidate slabs, 3 runs (at most 112 atoms): from 26 s (1 face) to 2.9 min (10 faces) on 16 vCPUs (Intel Xeon), summing to 3.9 min.", "r²SCAN relaxation in a fixed cell, 4 runs (cell with vacuum, 4 steps): from 31 s (18 atoms, 45 k-points) to 2.9 min (54 atoms, 18 k-points) on 16 vCPUs (AMD EPYC), summing to 4.6 min.", "r²SCAN single point, 5 runs: from 33 s (27 atoms, 64 k-points, cell with vacuum) to 3.0 min (54 atoms, 42 k-points, cell with vacuum) on 16 vCPUs (AMD EPYC), summing to 6.2 min.", "r²SCAN single point, 3 runs (9 atoms): from 31 s (1,024 k-points) to 1.9 min (1,232 k-points) on 4 vCPUs (AMD EPYC), summing to 4.2 min.", "Together these used 4.2 vCPU-hours.", "These runs were for 4 cuts of its faces together."]}}